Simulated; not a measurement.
{"material": "amorphous Ge₄₂Sb₇Te₃₀Se₂₁", "family": "selector and phase-change alloys", "design": {"base": "Ge", "second": "Se", "second_percent": 21, "third": "Te", "third_percent": 30, "fourth": "Sb", "fourth_percent": 7}, "nominal_atomic_percent": {"Ge": 42.0, "Sb": 7.0, "Se": 21.0, "Te": 30.0}, "method": "One cell of this glass, which learned potentials quenched from the melt and DFT then relaxed. One cell's values scatter about the glass's. The melts were cooled under a load, which was chosen to bring six trial glasses near their measured densities. So fast a quench leaves more disorder than a real glass has, and the composition may really crystallise or unmix. VASP then calculated the cells in r²SCAN+rVV10 at one k-point, without spin. A cell counts as relaxed if no force is over 0.15 eV/Å. A learned potential proposes how the ions follow a strain or a field, and directions in which it slides are pinned. That can leave one cell's modulus a fifth too high. The moduli are Voigt's averages, an upper bound. Neighbours are counted within 0.4 Å of the sum of their covalent radii but not across four-membered rings, and their means are over the atoms. The mean bond length averages each kind of bond's median. The formation energy is from the elements' crystals and molecules, whose runs had their own cutoff and k-meshes, with no correction. The electrons' responses are plain r²SCAN's. The spectrum is of independent electrons on a finer mesh, with the empty bands raised by HSE06's shift. Tauc's line is fitted where α is 100,000 to 400,000 per cm. The index is at 1550 nm, from that spectrum alone. The index leaves out the defects' absorption, below the Tauc gap or under 0.25 eV in r²SCAN. A nearly gapless cell's index can be a fifth from the others'.", "check_against_measurements": {"summary": "Against measurements on chalcogenide films and glasses, this method's mean error, and its root-mean-square error in a change, were: density 3% low and 4% (32 cases, and 1 with no value); Young's modulus 14% low and 20% (32 cases); index 7% high and 11% (18 cases); dielectric constant κ 4% high and 24% (8 cases, and 2 with no value); Tauc gap 22% low and 29% (27 cases). Over amorphous materials of all sorts, they were 1% high and 2% for 50 bond lengths, and 1% high and 13% for 53 coordination numbers. Between like materials the Tauc gap did no better than predicting no change. There were too few cases to judge dielectric constant κ. No formation energy or thermal conductivity was compared.", "properties": {"density": {"bar": "met", "least_change_taken_as_resolved": "10%"}, "Young's modulus": {"bar": "missed, with an error in a change of 20%, against a bar of 13% and 44% for predicting no change", "least_change_taken_as_resolved": "22%"}, "refractive index": {"bar": "missed, with an error in a change of 11%, against a bar of 3.5% and 22% for predicting no change", "least_change_taken_as_resolved": "13%"}, "mean bond length": {"bar": "missed, with an error in a change of 2.7% among films, against a bar of 2% and 22% for predicting no change", "least_change_taken_as_resolved": "4%"}, "mean coordination number": {"bar": "missed, with an error in a change of 13% (15% among films), against a bar of 10% and 69% for predicting no change", "least_change_taken_as_resolved": "17%"}}, "failed": {"Tauc gap, between like materials": "an error in a change of 29%, against a bar of 9% and 24% for predicting no change"}}, "atoms_in_the_cell": {"Ge": 42, "Sb": 6, "Se": 21, "Te": 30}, "density_g_per_cm3": 5.333, "youngs_modulus_gpa": 27.304, "mean_coordination": 2.99, "mean_bond_length_angstrom": 2.655, "formation_energy_ev_per_atom": -0.021, "refractive_index": 4.404, "tauc_gap_ev": 0.639, "bulk_modulus_gpa": 22.495, "shear_modulus_gpa": 10.52, "hse06_gap_between_levels_at_gamma_ev": 0.825, "failures": ["It gave no response to a field. The electrons didn't reach self-consistency."], "structure_from_the_learned_potential": {"cubic_cell_side_angstrom": 14.219, "positions_angstrom": {"Ge": [[11.007, 6.24, 3.554], [0.299, 12.563, 1.717], [11.406, 7.361, 5.858], [8.602, 2.705, 4.583], [9.604, 7.932, 7.51], [4.171, 8.337, 2.745], [13.378, 3.548, 1.292], [1.774, 9.769, 6.241], [7.075, 2.162, 8.992], [13.393, 6.29, 10.437], [0.582, 0.671, 9.943], [14.093, 1.652, 6.42], [9.435, 10.432, 4.738], [4.264, 5.351, 9.132], [6.981, 13.108, 4.522], [11.029, 2.018, 4.193], [7.005, 9.944, 11.092], [10.938, 1.295, 9.785], [8.175, 6.415, 8.882], [11.802, 5.284, 0.391], [4.556, 13.465, 9.143], [8.093, 12.499, 0.864], [1.049, 8.037, 9.881], [4.213, 10.759, 2.147], [6.986, 5.895, 3.011], [1.7, 5.957, 12.756], [6.964, 4.366, 13.758], [3.304, 11.532, 12.105], [10.724, 5.715, 11.305], [4.939, 11.462, 14.016], [11.664, 12.171, 13.891], [11.38, 4.422, 7.228], [9.226, 11.389, 10.409], [3.508, 12.071, 4.158], [2.388, 1.178, 0.682], [11.546, 9.25, 1.623], [10.206, 0.374, 7.538], [3.606, 2.021, 5.248], [7.095, 2.01, 2.64], [9.661, 2.03, 14.021], [5.792, 0.992, 12.192], [7.186, 7.387, 10.986]], "Sb": [[12.173, 11.313, 8.037], [0.581, 4.202, 3.45], [0.874, 10.437, 12.623], [2.915, 3.034, 9.13], [3.97, 6.133, 5.403], [2.834, 4.908, 0.804]], "Se": [[8.569, 3.778, 1.509], [4.739, 14.108, 3.753], [1.043, 4.673, 10.847], [6.846, 13.962, 10.246], [9.555, 4.561, 9.464], [8.59, 14.173, 2.773], [8.156, 1.402, 6.651], [12.495, 3.847, 4.819], [4.208, 2.852, 0.057], [12.991, 6.324, 7.295], [0.712, 2.718, 13.905], [2.246, 7.536, 3.895], [13.849, 12.999, 13.405], [5.858, 7.808, 4.413], [4.87, 1.646, 7.918], [5.932, 13.655, 0.128], [2.494, 8.157, 11.913], [7.814, 2.559, 12.262], [6.815, 10.038, 13.513], [8.012, 9.23, 6.431], [11.678, 0.129, 5.6]], "Te": [[1.551, 1.568, 3.396], [1.787, 3.877, 6.69], [13.305, 7.606, 2.542], [9.211, 12.156, 7.674], [6.317, 5.129, 7.508], [12.463, 13.35, 10.279], [10.889, 9.187, 9.553], [0.965, 11.905, 4.618], [4.306, 10.796, 6.242], [1.349, 10.135, 1.156], [12.962, 2.765, 8.724], [1.391, 13.942, 7.617], [9.757, 13.609, 12.892], [4.812, 4.075, 3.61], [13.527, 6.936, 13.207], [11.526, 3.455, 12.537], [9.361, 8.356, 2.78], [11.85, 11.85, 2.32], [0.839, 10.545, 8.96], [6.79, 10.89, 2.967], [11.147, 9.694, 13.266], [4.803, 6.993, 0.62], [8.657, 6.548, 13.004], [4.62, 10.482, 10.085], [2.982, 7.426, 8.196], [2.95, 14.038, 11.462], [8.656, 5.241, 5.152], [11.965, 1.356, 1.844], [5.184, 5.754, 11.495], [12.138, 9.826, 5.427]]}}, "structure_relaxed_by_dft": {"cubic_cell_side_angstrom": 14.237, "positions_angstrom": {"Ge": [[10.978, 6.185, 3.581], [0.361, 12.534, 1.717], [11.401, 7.306, 5.868], [8.612, 2.674, 4.598], [9.612, 7.913, 7.523], [4.206, 8.33, 2.725], [13.336, 3.537, 1.302], [1.712, 9.744, 6.177], [7.085, 2.289, 9.019], [13.404, 6.375, 10.493], [0.608, 0.653, 9.938], [14.117, 1.67, 6.414], [9.472, 10.413, 4.78], [4.268, 5.38, 9.1], [7.092, 13.164, 4.418], [11.056, 1.965, 4.249], [6.999, 9.833, 11.05], [10.976, 1.362, 9.922], [8.168, 6.408, 8.92], [11.808, 5.335, 0.36], [4.534, 13.57, 9.191], [8.153, 12.452, 0.783], [1.076, 8.072, 9.855], [4.33, 10.759, 2.144], [6.901, 5.838, 2.995], [1.764, 6.006, 12.727], [6.999, 4.353, 13.813], [3.292, 11.544, 12.084], [10.731, 5.832, 11.269], [4.927, 11.425, 13.986], [11.711, 12.26, 13.948], [11.365, 4.391, 7.284], [9.194, 11.333, 10.434], [3.545, 12.062, 4.139], [2.353, 1.159, 0.675], [11.573, 9.268, 1.714], [10.157, 0.451, 7.676], [3.603, 2.045, 5.281], [7.085, 2.041, 2.584], [9.789, 2.022, 14.082], [5.845, 1.005, 12.23], [7.074, 7.244, 11.043]], "Sb": [[12.13, 11.337, 8.025], [0.551, 4.177, 3.425], [0.852, 10.407, 12.594], [2.866, 3.106, 9.083], [3.933, 6.146, 5.412], [2.79, 4.89, 0.818]], "Se": [[8.515, 3.885, 1.59], [4.771, 14.114, 3.786], [1.016, 4.7, 10.845], [6.849, 14.04, 10.22], [9.596, 4.551, 9.467], [8.637, 0.002, 2.577], [8.086, 1.382, 6.671], [12.526, 3.832, 4.847], [4.149, 2.821, 0.048], [12.997, 6.285, 7.323], [0.658, 2.705, 13.926], [2.248, 7.586, 3.895], [13.89, 13.006, 13.387], [5.841, 7.813, 4.434], [4.872, 1.7, 7.984], [5.962, 13.614, 0.087], [2.581, 8.209, 11.889], [7.904, 2.51, 12.361], [6.785, 9.984, 13.474], [8.026, 9.283, 6.493], [11.655, 0.13, 5.749]], "Te": [[1.562, 1.552, 3.43], [1.799, 3.965, 6.612], [13.332, 7.59, 2.581], [9.163, 12.214, 7.77], [6.331, 5.123, 7.485], [12.494, 13.386, 10.283], [10.914, 9.219, 9.563], [0.966, 11.903, 4.556], [4.269, 10.788, 6.264], [1.312, 10.099, 1.131], [13.013, 2.785, 8.753], [1.531, 14.065, 7.589], [9.812, 13.695, 12.894], [4.725, 4.057, 3.563], [13.598, 7.007, 13.235], [11.566, 3.575, 12.499], [9.371, 8.345, 2.818], [11.857, 11.904, 2.367], [0.794, 10.566, 8.922], [6.874, 10.886, 2.948], [11.174, 9.761, 13.39], [4.768, 6.96, 0.576], [8.637, 6.524, 13.058], [4.671, 10.616, 10.032], [3.05, 7.519, 8.161], [2.922, 14.088, 11.523], [8.617, 5.242, 5.129], [12.08, 1.271, 1.938], [5.178, 5.44, 11.501], [12.16, 9.771, 5.46]]}}, "run_times": ["melt and quench on a learned NEP in LAMMPS, and an anneal on PET-MAD-S 1.6, 6 runs (99 to 101 atoms): 1,064 to 1,320 s each on 4 vCPUs (AMD EPYC).", "r²SCAN+rVV10 relaxation in VASP, 6 runs (99 to 101 atoms): 327 to 1,062 s each on 16 vCPUs (AMD EPYC, Intel Xeon).", "r²SCAN response to a field in VASP, with no result, 2 runs: 60 to 10,186 s each on 16 vCPUs (AMD EPYC, Intel Xeon).", "r²SCAN+rVV10 elastic constants in VASP, 6 runs (99 to 101 atoms): 759 to 1,100 s each on 16 vCPUs (AMD EPYC, Intel Xeon).", "HSE06 levels in VASP, 4 runs (99 to 101 atoms): 151 to 241 s each on 16 vCPUs (AMD EPYC, Intel Xeon).", "r²SCAN optical spectrum in VASP, 4 runs (99 to 101 atoms): 382 to 635 s each on 16 vCPUs (AMD EPYC, Intel Xeon).", "r²SCAN response to a field in VASP, 2 runs (101 atoms): 2,544 to 2,712 s each on 16 vCPUs (AMD EPYC, Intel Xeon).", "r²SCAN+rVV10 force constants in VASP, 2 runs (101 atoms): 613 to 711 s each on 16 vCPUs (AMD EPYC)."]}